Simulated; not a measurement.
{"formula": "Sr2MnRh4Ge3", "space_group": "P-4m2", "property": "orbital make-up of the electronic states", "method": {"name": "r²SCAN, with Löwdin's projections of the states", "program": "our DFT code", "known_error": "In our tests on 61 crystals, our DFT code and VASP agreed within 0.05 eV on a centre and 1 point on a share nine times in ten, but another choice of orbitals often changes a share by 10 to 60% of itself, and typically moves a centre by 0.1 eV, or by 0.3 for an early metal's d and 0.7 for a metal's p."}, "notes": ["Our DFT code projects the states on free atoms' orbitals, made orthogonal by Löwdin's method, and our own script averages over energy, so counts and shares are approximate.", "A shell's centre is the mean energy of the middle 80% of its filled states, over all its element's atoms, and its marks are the means around their 10% and 90% points. Its count includes its share of the bonds, so a formally empty shell has one too.", "Energies are from the Fermi level, and states are counted down to −12 eV, or −17 for Ge 4s and Ge 4p. A shell may have gaps between its marks, so its centre is a mean and needn't be a level. Weight in a distant band can pull a mark far out, and the centre too.", "Densities of states are of both spins, and are converged to about 5%, except beside narrow peaks and in dips. Those at the Fermi level are averaged over about 0.1 eV, so beside a steep edge they take in its tail.", "The rest of the states lies in shells that aren't named, such as most elements' outer s, or in no orbital, as between the atoms. Most metals' empty p shells aren't projected on, so their neighbours' counts and shares take in part of that weight.", "The empty d shell of Sr is projected on for the shares, and not for the counts.", "The d shell of Sr is wide enough to take in part of the neighbours' states, so its weight at the Fermi level can be too high.", "The remaining notes are on the crystal's structure and ground state.", "r²SCAN can give a metal moments that are too large, or that the real one lacks, and can choose the wrong order."], "structure": {"cell": {"a": 4.25, "c": 10.351}, "sites": [["Sr", "2g", 0, 0.5, 0.2511], ["Mn", "1a", 0, 0, 0], ["Rh", "1c", 0.5, 0.5, 0.5], ["Rh", "1d", 0, 0, 0.5], ["Rh", "2g", 0, 0.5, 0.8691], ["Ge", "1b", 0.5, 0.5, 0], ["Ge", "2g", 0, 0.5, 0.6233]], "relaxed_in": "r²SCAN", "starting_structure": "a calculated one from the Alexandria database"}, "values": {"filled_shells": {"Mn 3d": {"electrons_per_atom": 5.5, "centre_eV": -3.06, "lower_mark_eV": -4.3, "upper_mark_eV": -1.3}, "Rh 4d": {"electrons_per_atom": 8.5, "centre_eV": -2.69, "lower_mark_eV": -4.4, "upper_mark_eV": -1.3}, "Ge 4s": {"electrons_per_atom": 1.5, "centre_eV": -9.18, "lower_mark_eV": -9.9, "upper_mark_eV": -4.8}, "Ge 4p": {"electrons_per_atom": 3.0, "centre_eV": -3.44, "lower_mark_eV": -5.0, "upper_mark_eV": -0.8}}, "states_at_the_fermi_level_per_eV_per_atom": 0.38, "mean_states_per_eV_per_atom_in_ranges_from_the_fermi_level": {"−1.5 to 0 eV": 0.53, "−0.3 to 0 eV": 0.38, "0 to 0.3 eV": 0.39, "0 to 1.5 eV": 0.53}, "shares_at_the_fermi_level_percent": {"Rh 4d": 38, "Ge 4p": 27, "Sr 4d": 16, "Mn 3d": 5, "Ge 4s": 4, "the rest": 11}, "states_at_the_fermi_level_per_eV_per_atom_of_its_element": {"Sr 4d": 0.29, "Mn 3d": 0.2, "Rh 4d": 0.36, "Ge 4s": 0.052, "Ge 4p": 0.34}}, "ground_state": {"method": "r²SCAN", "program": "our DFT code", "energy_above_hull_meV_per_atom": 12, "magnetic_order": "antiferromagnetic"}, "notes_on_the_results": {"notes": ["Within 1.5 eV of the Fermi level the density of states, per eV and atom and averaged over about 0.1 eV, is highest (0.97) at the lower end of that range. Within 1.5 eV of the Fermi level it is lowest (0.31) at −0.50 eV."]}, "run_times": {"this_property": ["Our DFT code, r²SCAN single point with density of states, 2 runs (20 atoms, 144 k-points, 847-point k-mesh for the density of states, spin-polarised): 3.5 to 4.0 min each on 16 vCPUs (AMD EPYC).", "Of these, the runs added for the analysis of the shells (methods run: r²SCAN) used 55 vCPU-minutes.", "Of these, the runs added for the analysis of the Fermi level (methods run: r²SCAN) used 65 vCPU-minutes.", "A calculation may also rest on runs that weren't added for it."]}}